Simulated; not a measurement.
{"formula": "CsCaAsO4", "space_group": "P2_1/m", "property": "band gap", "method": {"name": "HSE06, without phonons or spin–orbit coupling, but for the values that name the coupling", "program": "dft", "known_error": "In our tests on crystals other than halides to which it gave 4 to 6 eV, HSE06 missed 14 measured band gaps by 0.4 eV on average, nearly always too narrow, and 28 edges of absorption by as much, either way."}, "structure": {"cell": {"a": 5.805, "b": 5.942, "c": 7.921, "beta": 107.54}, "sites": [["Cs", "2e", 0.2055, 0.25, 0.4351], ["Ca", "2e", 0.2891, 0.25, 0.9604], ["As", "2e", 0.7455, 0.25, 0.8491], ["O", "2e", 0.9148, 0.25, 0.709], ["O", "2e", 0.9405, 0.25, 0.056], ["O", "4f", 0.4467, 0.5271, 0.176]], "relaxed_in": "r²SCAN", "starting_structure": "a calculated one from the Alexandria database"}, "values": {"band_gap_eV": 5.77, "gap_type": "direct", "valence_top_at": "Γ", "conduction_bottom_at": "Γ", "least_direct_gap_eV": 5.77, "band_gap_with_spin_orbit_eV": 5.77}, "ground_state": {"method": "r²SCAN", "program": "dft", "energy_above_hull_meV_per_atom": 1, "band_gap_eV": 4.73, "magnetic_order": "none"}, "notes_on_the_results": {"notes": ["Spin–orbit coupling doesn't change the gap in r²SCAN on this structure, and so is taken not to change HSE06's."]}, "run_times": {"this_property": ["HSE06 single point with band energies (14 atoms, 24 k-points, bands at 4 k-points): 13 s on 16 vCPUs (AMD EPYC).", "r²SCAN+SOC single point with band energies (14 atoms, 36 k-points, with a search for the band edges over many further k-points): 14 s on 16 vCPUs (AMD EPYC).", "Together these used 7.2 vCPU-minutes.", "Of these, the runs added for a study of the band edges with spin–orbit coupling (methods run: r²SCAN+SOC) used 3.7 vCPU-minutes.", "A calculation may also rest on runs that weren't added for it."]}}